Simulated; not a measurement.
{"formula": "Ti4Au2Zn5", "space_group": "P2/m", "property": "Mössbauer parameters", "of": {"nucleus": "197Au"}, "method": {"name": "r²SCAN", "program": "dft", "known_error": "Those of linear gold(I) were 11 to 38% too small, and those of square-planar gold(III) up to 1.9 mm/s off, most of all where the measured one is near zero. These runs use the DFT code's usual PAW data, as the ground state did."}, "notes": ["The hyperfine field rests on the calculated magnetic order, leaves out its orbital and dipolar parts, which can be as large, and isn't given as a value. It has hardly been tested at this nucleus, and may be several times off.", "Spin–orbit coupling is left out, which can move the gradients at and beside Au. In our tests it moved some heavy elements' by next to nothing, and Bi's in Bi₂Se₃ by over half.", "The gradients are those of the magnetic state, whose order, uneven filling of the orbitals or slight distortion can give a site a gradient or an asymmetry that the structure's symmetry forbids.", "The line was fitted to shifts from −1.47 to +2.45 mm/s, so one outside that range may be further off.", "The remaining notes are on the crystal's structure and ground state.", "r²SCAN can give a metal moments that are too large, or that the real one lacks, and can choose the wrong order."], "structure": {"cell": {"a": 6.776, "b": 2.842, "c": 9.174, "beta": 93.96}, "sites": [["Ti", "2m", 0.2033, 0, 0.548], ["Ti", "2m", 0.3536, 0, 0.0986], ["Au", "2n", 0.4415, 0.5, 0.3542], ["Zn", "1b", 0, 0.5, 0], ["Zn", "2n", 0.0623, 0.5, 0.2848], ["Zn", "2n", 0.2879, 0.5, 0.8347]], "relaxed_in": "r²SCAN", "starting_structure": "a calculated one from the Alexandria database"}, "values": {"sites": {"Au": {"isomer_shift_mm_per_s": null, "quadrupole_splitting_mm_per_s": 1.95, "Vzz_1e21_V_per_m2": 17.1, "asymmetry": 0.67, "Vzz_axis": "along b (towards a neighbouring Au)", "contact_hyperfine_field_T": null}}}, "ground_state": {"method": "r²SCAN", "program": "dft", "energy_above_hull_meV_per_atom": 99, "magnetic_order": "ferrimagnetic", "kind_of_order_is_decided_in_this_method": false}, "notes_on_the_results": {"notes": ["The parameters are for atoms at rest. Velocities are for the γ ray of 77.3 keV. The splitting has the sign of eQVzz, for the ground level's tabulated quadrupole moment Q of +547 mb (Stone, IAEA, INDC(NDS)-0833, 2021).", "At Au the isomer shift comes out as +4.59 mm/s.", "At Au the calculation gives a contact hyperfine field of size 10.6 T.", "By Löwdin's projections in the DFT code, Au's d orbitals hold 9.61 electrons, and dxy + dx²−y² − (dxz + dyz)/2 − dz² is −0.04, with z along the axis of Vzz. These counts move charge from anions to cations, so they compare only between sites with like neighbours, and to about 0.03 electron. A positive imbalance makes Vzz more positive, but uneven p orbitals, which aren't counted, often outweigh it.", "The isomer shift is against a source in Pt, from the density at the nucleus by a straight line that is fitted to the measured shifts of 12 sites. It misses those by nearly a fifth of their range, so the shift isn't given as a value.", "The remaining notes are on the crystal's structure and ground state.", "Its opposed Ti moments are equal, as in an antiferromagnet, and it counts as ferrimagnetic only because no symmetry relates their sites."]}, "run_times": {"this_property": ["r²SCAN single point with electric field gradients (11 atoms, 1,050 k-points, spin-polarised): 98 s on 16 vCPUs (Intel Xeon).", "r²SCAN single point with electric field gradients on a coarser k-mesh as a check (11 atoms, 480 k-points, spin-polarised): 49 s on 16 vCPUs (Intel Xeon).", "r²SCAN single point (11 atoms, 540 k-points, spin-polarised): 39 s on 16 vCPUs (AMD EPYC).", "Together these used 50 vCPU-minutes."]}}